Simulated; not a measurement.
{"formula": "GaO", "space_group": "P4_12_12", "property": "refractive index and optical absorption", "method": {"name": "r²SCAN by independent particles, moved to HSE06's gap, without excitons, local fields, phonons or spin–orbit coupling", "program": "dft", "known_error": "In our tests on 54 crystals with direct gaps over 1.2 eV, it missed the refractive index measured below the gap by 3% on average, while Abbe numbers were about a quarter too high, and absorption near the edge was often only half the measured."}, "notes": ["Coordinates of k are in the reciprocal axes of the conventional cell.", "The remaining notes are on the crystal's structure and ground state.", "The gap in r²SCAN is typically 20 to 30% too narrow, by our tests."], "caution": "The crystal's structure or ground state is in some doubt; see the notes after the results.", "values": {"refractive_index_at_long_wavelengths": 1.89, "electronic_permittivity": 3.58, "refractive_index_at_589_nm": 1.94, "refractive_index_at_589_nm_by_polarisation": {"across c": 1.91, "along c": 2.01}, "birefringence_at_long_wavelengths": 0.088, "birefringence_at_589_nm": 0.095, "abbe_number": 23, "onset_of_direct_absorption_at_1_per_μm_eV": 4.92, "onset_above_band_gap_eV": 0.06, "onset_of_direct_absorption_at_10_per_μm_eV": 4.97, "direct_absorption_at_589_nm_per_μm": 0, "efficiency_of_an_ideal_solar_cell_0.5_μm_thick_by_direct_absorption_percent": 0.0}, "structure": {"cell": {"a": 5.349, "c": 8.964}, "sites": [["Ga", "8b", 0.053, 0.1641, 0.1522], ["O", "8b", 0.0589, 0.7376, 0.4604]], "relaxed_in": "r²SCAN", "starting_structure": "a calculated one from the Alexandria database"}, "ground_state": {"method": "r²SCAN", "program": "dft", "energy_above_hull_meV_per_atom": 31, "magnetic_order": "none"}, "notes_on_the_results": {"notes": ["Every transition is moved up by 0.76 eV, which makes the least direct gap 4.92 eV, as in HSE06. The band gap in HSE06 is 4.86 eV, and without phonons nothing is absorbed between the two.", "The transition across r²SCAN's least direct gap, at a point near k = (0.46, 0, 0.06), is allowed: its Kane energy 2|p|²/m is 2.1 eV, as a mean over polarisations (2.4 across c and 1.6 along c). That is summed over the 2 transitions within about 0.03 eV of the lowest. Another strong transition lies only 0.05 eV higher, and isn't counted.", "Up to 12 eV, the mean ε₂, smoothed, has peaks of 4.6 at 5.3 eV, 4.9 at 6.0 eV, 4.6 at 7.3 eV and 4.1 at 8.3 eV.", "The onsets share the error of HSE06's gap. In our tests on crystals other than halides to which it gave 4 to 6 eV, HSE06 missed 14 measured band gaps by 0.4 eV on average, nearly always too narrow, and 28 edges of absorption by as much, either way.", "The remaining notes are on the crystal's structure and ground state.", "Another structure of this formula, one from Alexandria in space group Imm2, lies 24 meV per atom below the crystal."]}, "run_times": {"this_property": ["HSE06 single point with band energies (16 atoms, 32 k-points, bands at 2 k-points): 49 s on 16 vCPUs (AMD EPYC).", "r²SCAN single point with independent-particle optics, 2 runs (16 atoms, 64 k-points): 14 s (1 k-point for the optics, 30 empty bands) and 3.1 min (53 empty bands) on 4 vCPUs (AMD EPYC).", "Together these used 26 vCPU-minutes."]}}